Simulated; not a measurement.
{"material": "P6₃/mcm Zr₅Al₃C(10-10) on Fm-3m ScSb(100)", "family": "joints between two conductors", "design": {"substrate": "ScSb", "film": "Zr5Al3C", "fit": 1}, "method": "One abrupt interface between two stoichiometric slabs in vacuum, at 0 K, with the film strained to the substrate. Each crystal was relaxed beforehand in r²SCAN+rVV10 in VASP. The learned potential PET-MAD ranked its faces and endings, and with D3 chose the arrangement, and but for a ferromagnet set the film's thinning and inner displacements and each slab's far face, which DFT holds as they are. r²SCAN+rVV10 in our DFT code (PAW, 480 eV, dipole correction) relaxed up to 6 Å on each side of the interface, and the same atoms of each slab alone, for up to three pairs of endings. The values are those of the pair with the highest work of separation less what its two cuts cost in the potential.", "check_against_measurements": {"summary": "The works were compared with published values for 30 pairs. The 6 pairs of solid elements, whose values rest on estimated surface energies, were 0.27 J/m² off (root mean square), but the 24 of a metal on a carbide, nitride or boride, mostly measured as liquid drops and then raised by 28% (the median by which the solid metals' calculated surface energies exceed their liquids' measured surface tensions), were 1.3 J/m² too high on average, and their differences hardly beat predicting none (1.15 against 1.26 J/m²). The work functions of 41 faces, nearly all of elements, were 0.31 eV off, and 0.11 eV too low on average. Works between other compounds, and the distance, are unchecked. About a fifth of the library was added after this comparison: most of its magnets, ordered alloys and semimetals, every crystal of over 24 atoms, and those with Pr, Nd or a noble gas.", "properties": {"work of separation": {"bar": "missed, with an error in a change of 1.18 J/m², against a bar of 0.45 and 1.44 for predicting no change", "least_change_taken_as_resolved": "1.45 J/m²"}, "contact potential": {"bar": "missed, with an error in a change of 0.41 eV, against a bar of 0.30 and 0.82 for predicting no change", "least_change_taken_as_resolved": "0.45 eV"}}}, "warnings": ["Nothing tests whether the two crystals would react, or whether this interface could be grown. Other faces, endings or oxygen contents can give very different values."], "substrate": {"formula": "ScSb", "space_group": "Fm-3m", "lattice_lengths_A": [5.872, 5.872, 5.872], "face": "(100)", "cells_in_the_ending": 1, "outer_planes_before_relaxing": "ScSb, ScSb at 2.9 Å", "bare_work_function_eV": 4.32}, "film": {"formula": "Zr5Al3C", "space_group": "P6_3/mcm", "lattice_lengths_A": [8.297, 8.297, 5.617], "face": "(10-10)", "cells_in_the_ending": 1, "outer_planes_before_relaxing": "Al₂, Zr₂ at 0.5 Å, Zr₂ at 1.3 Å, Zr₂Al₂C₂ at 2.9 Å", "bare_work_function_eV": 4.62}, "fit": "3 cells of Zr₅Al₃C(10-10) on 8 of ScSb(100), with [1-210] along [011], in 137.9 Å² and 172 atoms; the film is strained by +0.1% and −1.4% in the plane and +0.6% along its normal", "values": {"work_of_separation_J_per_m2": 1.74, "shortest_distance_across_A": 2.59, "contact_potential_eV": 0.3}, "standard_errors": {}, "definitions": {"work_of_separation_J_per_m2": "The energy to part the interface into two relaxed slabs, with the film still strained.", "shortest_distance_across_A": "The shortest distance between an atom of the substrate and one of the film.", "contact_potential_eV": "The film's work function less the substrate's, on the bare faces that join."}, "search": ["the learned potential PET-MAD, with D3's dispersion, relaxed 32 placings, and has a work of separation of 2.05 J/m² for this one", "ScSb ends, before relaxing and in one cell of its face, in ScSb, ScSb at 2.9 Å", "Zr₅Al₃C ends, before relaxing and in one cell of its face, in Al₂, Zr₂ at 0.5 Å, Zr₂ at 1.3 Å, Zr₂Al₂C₂ at 2.9 Å"], "other_endings": [], "bonding": "shortest distance across 2.59 Å (Al–Sb, the film's atom first); contacts within 1.17 times their covalent radii and 0.7 Å of both atoms' shortest: Al–Sb 4.4 per nm² at 2.59–2.67 Å, Al–Sc 8.7 per nm² at 2.96–3.25 Å, Zr–Sc 8.7 per nm² at 3.04–3.59 Å, Zr–Sb 10.2 per nm² at 3.09–3.20 Å", "structure": {"cell_A": [[8.304, 0.0, 0.0], [0.0, 16.608, 0.0], [0.0, 0.0, 38.4]], "symbols": "Sc Sb Sc Sb Sc Sb Sc Sb Sc Sb Sc Sb Sc Sb Sc Sb Sc Sb Sc Sb Sc Sb Sc Sb Sc Sb Sc Sb Sc Sb Sc Sb Sc Sb Sc Sb Sc Sb Sc Sb Sc Sb Sc Sb Sc Sb Sc Sb Sc Sb Sc Sb Sc Sb Sc Sb Sc Sb Sc Sb Sc Sb Sc Sb Al Al Zr Zr Zr Zr Zr Zr Al Al C C Zr Zr Zr Zr Al Al Al Al Zr Zr Zr Zr Zr Zr Al Al C C Zr Zr Zr Zr Al Al Al Al Zr Zr Zr Zr Zr Zr Al Al C C Zr Zr Zr Zr Al Al Al Al Zr Zr Zr Zr Zr Zr Al Al C C Zr Zr Zr Zr Al Al Al Al Zr Zr Zr Zr Zr Zr Al Al C C Zr Zr Zr Zr Al Al Al Al Zr Zr Zr Zr Zr Zr Al Al C C Zr Zr Zr Zr Al Al", "substrate_atoms": 64, "positions_from_the_learned_potential_A": [[2.07, 2.08, 7.5], [8.3, 0.01, 7.2], [0.0, 0.0, 10.24], [2.08, 2.08, 10.33], [2.11, 2.13, 13.25], [0.04, 0.01, 13.08], [0.32, 0.27, 15.8], [2.16, 2.41, 16.45], [2.07, 6.24, 7.5], [8.3, 4.16, 7.2], [0.0, 4.15, 10.24], [2.08, 6.23, 10.33], [2.06, 6.23, 13.2], [8.26, 4.15, 13.08], [7.99, 3.89, 15.8], [1.53, 6.23, 16.07], [2.07, 10.39, 7.5], [8.3, 8.31, 7.2], [0.0, 8.31, 10.24], [2.08, 10.38, 10.33], [2.11, 10.33, 13.25], [8.26, 8.31, 13.08], [8.0, 8.57, 15.81], [2.16, 10.08, 16.42], [2.07, 14.54, 7.5], [8.3, 12.46, 7.2], [0.0, 12.46, 10.24], [2.08, 14.54, 10.33], [2.11, 14.53, 13.27], [0.04, 12.45, 13.08], [0.3, 12.19, 15.82], [1.93, 14.53, 16.62], [6.23, 2.08, 7.5], [4.15, 0.01, 7.2], [4.15, 0.0, 10.24], [6.23, 2.08, 10.33], [6.2, 2.03, 13.25], [4.14, 0.0, 13.3], [4.27, 16.26, 16.21], [6.15, 1.76, 16.43], [6.23, 6.24, 7.5], [4.15, 4.16, 7.2], [4.15, 4.15, 10.24], [6.23, 6.23, 10.33], [6.19, 6.23, 13.27], [4.16, 4.16, 13.3], [4.05, 4.5, 16.2], [6.38, 6.23, 16.63], [6.23, 10.39, 7.5], [4.15, 8.31, 7.2], [4.15, 8.31, 10.24], [6.23, 10.38, 10.33], [6.19, 10.43, 13.25], [4.16, 8.3, 13.29], [4.05, 7.97, 16.2], [6.14, 10.68, 16.41], [6.23, 14.54, 7.5], [4.15, 12.46, 7.2], [4.15, 12.46, 10.24], [6.23, 14.54, 10.33], [6.24, 14.53, 13.2], [4.14, 12.46, 13.29], [4.26, 12.79, 16.2], [6.78, 14.53, 16.07], [1.64, 3.44, 31.2], [6.67, 0.72, 31.19], [4.16, 15.92, 30.77], [4.15, 2.07, 30.65], [0.94, 0.69, 29.87], [7.37, 3.47, 29.87], [1.87, 3.44, 28.31], [6.43, 0.71, 28.31], [4.95, 3.53, 28.33], [3.36, 0.62, 28.33], [0.0, 15.92, 28.28], [0.0, 2.08, 28.28], [7.37, 3.47, 26.68], [0.94, 0.68, 26.68], [4.16, 15.92, 25.87], [4.15, 2.08, 25.96], [6.65, 0.73, 25.44], [1.66, 3.43, 25.43], [5.81, 3.42, 23.99], [2.49, 0.73, 23.99], [0.0, 15.92, 23.55], [0.0, 2.08, 23.46], [5.09, 0.68, 22.73], [3.22, 3.47, 22.73], [6.04, 3.44, 21.13], [2.26, 0.71, 21.13], [0.82, 3.48, 21.07], [7.49, 0.66, 21.07], [4.12, 15.92, 21.14], [4.15, 2.07, 21.14], [3.24, 3.45, 19.52], [5.06, 0.7, 19.52], [8.11, 15.87, 18.65], [0.0, 2.08, 18.65], [2.42, 0.55, 18.36], [5.89, 3.6, 18.36], [1.64, 8.97, 31.2], [6.67, 6.26, 31.19], [4.16, 4.85, 30.77], [4.15, 7.61, 30.65], [0.94, 6.22, 29.87], [7.37, 9.01, 29.87], [1.87, 8.98, 28.31], [6.43, 6.25, 28.31], [4.95, 9.06, 28.33], [3.36, 6.16, 28.33], [0.0, 4.85, 28.28], [0.0, 7.61, 28.28], [7.37, 9.0, 26.68], [0.94, 6.22, 26.68], [4.16, 4.85, 25.87], [4.15, 7.61, 25.96], [6.65, 6.26, 25.44], [1.66, 8.96, 25.43], [5.81, 8.96, 23.99], [2.49, 6.26, 23.99], [0.0, 4.85, 23.55], [0.0, 7.62, 23.46], [5.12, 6.22, 22.73], [3.22, 9.0, 22.73], [6.04, 8.99, 21.14], [2.32, 6.24, 21.11], [0.82, 9.05, 21.07], [7.56, 6.18, 21.07], [4.19, 4.84, 21.14], [4.19, 7.61, 21.14], [3.24, 9.01, 19.53], [5.19, 6.23, 19.54], [0.21, 4.89, 18.65], [0.2, 7.58, 18.7], [2.77, 6.24, 18.37], [5.89, 8.85, 18.36], [1.64, 14.51, 31.2], [6.67, 11.79, 31.19], [4.16, 10.38, 30.77], [4.15, 13.15, 30.65], [0.94, 11.76, 29.87], [7.37, 14.54, 29.87], [1.87, 14.52, 28.31], [6.43, 11.78, 28.31], [4.95, 14.6, 28.33], [3.36, 11.69, 28.33], [0.0, 10.38, 28.28], [0.0, 13.15, 28.28], [7.37, 14.54, 26.68], [0.94, 11.76, 26.68], [4.16, 10.39, 25.87], [4.15, 13.15, 25.96], [6.65, 11.8, 25.44], [1.66, 14.5, 25.43], [5.81, 14.5, 23.99], [2.49, 11.8, 23.99], [0.0, 10.38, 23.55], [0.0, 13.15, 23.46], [5.09, 11.76, 22.73], [3.19, 14.54, 22.73], [5.99, 14.52, 21.11], [2.26, 11.77, 21.13], [0.76, 14.58, 21.07], [7.49, 11.71, 21.08], [4.15, 10.38, 21.14], [4.12, 13.14, 21.13], [3.12, 14.53, 19.53], [5.07, 11.75, 19.53], [0.0, 10.39, 18.61], [8.13, 13.19, 18.71], [2.43, 11.9, 18.36], [5.54, 14.52, 18.37]], "relaxed_positions_A": [[2.07, 2.08, 7.5], [8.3, 0.01, 7.2], [0.0, 0.0, 10.24], [2.08, 2.08, 10.33], [2.11, 2.11, 13.26], [0.04, 0.02, 13.09], [0.38, 0.28, 15.82], [2.13, 2.46, 16.47], [2.07, 6.24, 7.5], [8.3, 4.16, 7.2], [0.0, 4.15, 10.24], [2.08, 6.23, 10.33], [2.05, 6.23, 13.21], [8.27, 4.14, 13.09], [7.93, 3.88, 15.82], [1.53, 6.24, 16.08], [2.07, 10.39, 7.5], [8.3, 8.31, 7.2], [0.0, 8.31, 10.24], [2.08, 10.38, 10.33], [2.11, 10.35, 13.26], [8.27, 8.33, 13.09], [7.94, 8.58, 15.83], [2.15, 10.02, 16.45], [2.07, 14.54, 7.5], [8.3, 12.46, 7.2], [0.0, 12.46, 10.24], [2.08, 14.54, 10.33], [2.09, 14.53, 13.25], [0.03, 12.44, 13.09], [0.37, 12.18, 15.83], [1.93, 14.53, 16.66], [6.23, 2.08, 7.5], [4.15, 0.01, 7.2], [4.15, 0.0, 10.24], [6.23, 2.08, 10.33], [6.19, 2.04, 13.26], [4.15, -0.01, 13.29], [4.23, 16.26, 16.21], [6.17, 1.7, 16.47], [6.23, 6.24, 7.5], [4.15, 4.16, 7.2], [4.15, 4.15, 10.24], [6.23, 6.23, 10.33], [6.21, 6.23, 13.25], [4.16, 4.17, 13.29], [4.08, 4.5, 16.21], [6.37, 6.23, 16.66], [6.23, 10.39, 7.5], [4.15, 8.31, 7.2], [4.15, 8.31, 10.24], [6.23, 10.38, 10.33], [6.19, 10.42, 13.26], [4.16, 8.29, 13.28], [4.09, 7.97, 16.19], [6.15, 10.74, 16.45], [6.23, 14.54, 7.5], [4.15, 12.46, 7.2], [4.15, 12.46, 10.24], [6.23, 14.54, 10.33], [6.25, 14.54, 13.21], [4.15, 12.47, 13.28], [4.22, 12.8, 16.19], [6.77, 14.53, 16.08], [1.64, 3.44, 31.21], [6.67, 0.72, 31.21], [4.16, 15.92, 30.78], [4.15, 2.07, 30.67], [0.94, 0.69, 29.89], [7.37, 3.47, 29.89], [1.87, 3.44, 28.32], [6.43, 0.71, 28.33], [4.95, 3.53, 28.35], [3.36, 0.62, 28.35], [-0.0, 15.92, 28.3], [0.0, 2.08, 28.3], [7.37, 3.47, 26.7], [0.94, 0.68, 26.7], [4.15, 15.92, 25.88], [4.15, 2.08, 25.97], [6.65, 0.73, 25.45], [1.66, 3.43, 25.44], [5.81, 3.42, 24.0], [2.49, 0.73, 24.0], [0.0, 15.92, 23.57], [0.0, 2.08, 23.47], [5.08, 0.68, 22.74], [3.23, 3.47, 22.74], [6.05, 3.43, 21.14], [2.26, 0.72, 21.14], [0.83, 3.53, 21.09], [7.48, 0.62, 21.09], [4.11, 15.92, 21.12], [4.15, 2.08, 21.13], [3.25, 3.45, 19.53], [5.05, 0.71, 19.53], [8.12, 15.85, 18.62], [0.0, 2.08, 18.69], [2.4, 0.57, 18.34], [5.91, 3.59, 18.35], [1.64, 8.97, 31.21], [6.67, 6.26, 31.21], [4.16, 4.85, 30.78], [4.15, 7.61, 30.67], [0.94, 6.22, 29.89], [7.37, 9.0, 29.89], [1.87, 8.98, 28.32], [6.43, 6.24, 28.33], [4.95, 9.06, 28.35], [3.36, 6.16, 28.35], [-0.0, 4.85, 28.3], [0.0, 7.61, 28.3], [7.37, 9.0, 26.7], [0.94, 6.22, 26.7], [4.15, 4.85, 25.88], [4.15, 7.61, 25.97], [6.65, 6.26, 25.45], [1.66, 8.96, 25.44], [5.81, 8.96, 24.0], [2.49, 6.26, 24.0], [0.0, 4.84, 23.57], [0.0, 7.62, 23.47], [5.11, 6.22, 22.74], [3.23, 9.01, 22.74], [6.05, 9.0, 21.14], [2.33, 6.24, 21.13], [0.83, 9.02, 21.09], [7.57, 6.18, 21.07], [4.2, 4.84, 21.12], [4.2, 7.62, 21.12], [3.25, 9.02, 19.52], [5.19, 6.23, 19.55], [0.19, 4.91, 18.62], [0.18, 7.55, 18.67], [2.79, 6.23, 18.35], [5.91, 8.87, 18.34], [1.64, 14.51, 31.21], [6.67, 11.79, 31.21], [4.16, 10.38, 30.78], [4.15, 13.14, 30.67], [0.94, 11.76, 29.89], [7.37, 14.54, 29.89], [1.87, 14.52, 28.32], [6.43, 11.78, 28.33], [4.95, 14.6, 28.35], [3.36, 11.69, 28.35], [-0.0, 10.38, 28.3], [0.0, 13.15, 28.3], [7.37, 14.54, 26.7], [0.94, 11.75, 26.7], [4.15, 10.39, 25.88], [4.15, 13.15, 25.97], [6.65, 11.8, 25.45], [1.66, 14.5, 25.44], [5.81, 14.5, 24.0], [2.49, 11.8, 24.0], [0.0, 10.38, 23.57], [0.0, 13.15, 23.47], [5.08, 11.76, 22.74], [3.19, 14.54, 22.74], [5.97, 14.52, 21.13], [2.26, 11.76, 21.14], [0.74, 14.59, 21.07], [7.48, 11.74, 21.09], [4.15, 10.38, 21.13], [4.11, 13.14, 21.12], [3.12, 14.53, 19.55], [5.06, 11.74, 19.52], [0.0, 10.38, 18.64], [8.12, 13.22, 18.67], [2.4, 11.9, 18.34], [5.52, 14.53, 18.35]], "largest_force_eV_per_A": 0.015}, "run_times": ["structure search with the learned potential PET-MAD and D3 (172 atoms): 134 s on 16 vCPUs (AMD EPYC).", "r²SCAN+rVV10 relaxation of a slab in our DFT code, 3 runs (64 to 172 atoms): 43 to 579 s each on 16 vCPUs (AMD EPYC).", "r²SCAN+rVV10 single point of a slab in our DFT code, 3 runs (64 to 172 atoms): 16 to 333 s each on 16 vCPUs (AMD EPYC)."]}